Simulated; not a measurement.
{"formula": "BPO4", "space_group": "I-4", "property": "an insulator's quasiparticle gap, as photoemission measures it", "method": {"name": "G₀W₀, starting from the crystal as relaxed in r²SCAN", "program": "dft", "settings": {"start": "HSE06"}, "as_run": ["G₀W₀ from HSE06, by the DFT code, on the structure that r²SCAN relaxed in the DFT code, with the screening's full dependence on frequency and without spin–orbit coupling or phonons."], "by_quantity": ["band gap, least direct gap: G₀W₀ from HSE06"], "in_general": "One step of many-body perturbation theory corrects a starting functional's band edges for screened exchange and correlation. Excitons, phonons and spin–orbit coupling, which usually lower absorption edges, are left out. Started from r²SCAN it averaged 0.1 eV above 24 simple solids' measured gaps, and started from HSE06 0.3, scattering by 0.2. From r²SCAN, shallow filled d levels left gaps too narrow, by 1.4 eV in CuCl and 0.5 in ZnO, probably partly because our basis is incomplete. The DFT code calculates the quasiparticle levels. Our own scripts extrapolate them in plane waves and k-points, interpolate the corrections onto the crystal's denser bands, and for heavy atoms may estimate spin–orbit coupling from its effect in r²SCAN."}, "notes": ["G₀W₀ from HSE06, by the DFT code, on the structure that r²SCAN relaxed in the DFT code, with the screening's full dependence on frequency and without spin–orbit coupling or phonons."], "structure": {"cell": {"a": 4.352, "c": 6.659}, "sites": [["B", "2a", 0, 0, 0], ["P", "2c", 0, 0.5, 0.25], ["O", "8g", 0.1387, 0.2414, 0.1231]], "relaxed_in": "r²SCAN", "starting_structure": "a measured one from the Crystallography Open Database"}, "values": {"band_gap_by_G₀W₀_from_HSE06_in_eV": 11.68, "least_direct_gap_by_G₀W₀_from_HSE06_in_eV": 11.95, "excess_of_the_least_direct_gap_over_the_band_gap_by_G₀W₀_from_HSE06_in_eV": 0.26}, "notes_on_the_results": {"notes": ["Band gap by G₀W₀: 11.68 eV, indirect, from the zone-boundary point k = (0, 0, 1) to Γ. The least direct gap is 11.95 eV, at Γ. Here k is in the reciprocal axes of the conventional cell.", "In HSE06, G₀W₀'s two edge states lie 9.52 eV apart. With bare exact exchange in place of HSE06's exchange and correlation they would lie 18.6 eV apart, so screening takes back 6.9 eV. The quasiparticles' weights Z are 0.84 at the top and 0.89 at the bottom.", "Convergence: 128 k-points, with the screening and the empty bands cut off at 100 eV, give an unconverged 11.11 eV. Extrapolating the mesh, from 64 and 128 points, changes that by −0.01 eV. Extrapolating the basis, by runs with harder PAW files and cutoffs of up to 400 eV on a coarser mesh, from r²SCAN, and by a remainder that is fitted to higher cutoffs in small cells, changes it by +0.58 eV. The numerical error is about ±0.07 eV, mostly from the basis."], "on_the_method": {"caveats": ["The numerical error is about ±0.07 eV, mostly from the basis."], "uncertainty_of_the_calculation": {"band gap": "0.07 eV"}}}, "run_times": {"this_calculation": ["G₀W₀@HSE06 quasiparticle energies with their ground state, 2 runs (6 atoms, 159 bands, 100 eV screening cutoff): 80 s (4×4×4 k-mesh) and 3.1 min (128 k-points) on 4 vCPUs (AMD EPYC).", "G₀W₀@r²SCAN quasiparticle energies with their ground state, 4 runs (6 atoms, 2×2×2 k-mesh): from 3 s (159 bands, 100 eV screening cutoff) to 2.2 min (1,161 bands, 400 eV screening cutoff) on 4 vCPUs (AMD EPYC), summing to 2.9 min.", "r²SCAN single point with band energies (6 atoms, 144 k-points, bands at 22 k-points): 2 s on 4 vCPUs (AMD EPYC).", "Together these used 29 vCPU-minutes."]}}